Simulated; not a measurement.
{"formula": "Y2Mg3Fe2", "space_group": "Cmmm", "property": "magnetic ground state among collinear orders", "method": {"name": "r²SCAN", "program": "dft", "known_error": "On metals of V to Ni other than oxides and halides in our tests, it told rightly whether a magnet has a net moment or is an antiferromagnet in 82 of 96, made strong magnets' net moments 14% too large on average, and gave moments to 13 of 22 that have no magnetic order. Its competing phases and elements may have used any of our builds. Put on one zero, their energies agreed within 0.13 meV per atom in nine of ten, but about one magnetic run in fifty ended in another state."}, "notes": ["The moments are spins alone, and a site's is that within a sphere whose radius is about 0.4 of its atom's shortest bond.", "r²SCAN puts the magnetic metals Cr, Fe and Co too low in energy beside many of their compounds, so one that has been made can seem unstable, most of all where that element is among its competing phases.", "Plain r²SCAN's moments in the antiferromagnetic metals that we tested were about right where the measured ones are large, but 1 to 2 μB too high where those are about 2 μB or less. Plain r²SCAN also gives moments, small or large, to many metals that have no magnetic order."], "caution": "Some of these results are doubtful; see the notes after them.", "values": {"magnetic_order": "antiferromagnetic", "kind_of_order_is_decided_in_this_method": true, "net_moment_μB_per_formula_unit": 0.0, "site_moments_μB": {"Y": [0.25, -0.25], "Fe": [2.58, -2.58]}, "list_of_orders": [{"order": "the ground state's order (spins opposed in none of the Fe–Fe pairs at 2.40 Å, none at 3.67 Å and all at 9.37 Å)", "energy_meV_per_magnetic_atom": -2.0}, {"order": "parallel spins", "energy_meV_per_magnetic_atom": 0}, {"order": "spins opposed in none of the Fe–Fe pairs at 2.40 Å, half at 3.67 Å and none at 9.37 Å", "energy_meV_per_magnetic_atom": 60}, {"order": "spins opposed in none of the Fe–Fe pairs at 2.40 Å, all at 3.67 Å and none at 9.37 Å", "energy_meV_per_magnetic_atom": 143}, {"order": "spins opposed in all of the Fe–Fe pairs at 2.40 Å, none at 3.67 Å and all at 9.37 Å", "energy_meV_per_magnetic_atom": 326}]}, "structure": {"cell": {"a": 4.016, "b": 21.41, "c": 3.674}, "sites": [["Y", "4i", 0, 0.1721, 0], ["Mg", "2a", 0, 0, 0], ["Mg", "4j", 0, 0.4212, 0.5], ["Fe", "4j", 0, 0.2806, 0.5]], "relaxed_in": "r²SCAN", "starting_structure": "a calculated one from the Open Quantum Materials Database"}, "ground_state": {"method": "r²SCAN", "program": "dft", "energy_above_hull_meV_per_atom": 113}, "notes_on_the_results": {"notes": ["By their coarse meshes of k-points, the list's energies can be several meV off.", "Spins are parallel out to 8.83 Å, and opposed in all of the Fe–Fe pairs at 9.40 Å and in none at 9.59 Å. The spins form (010) layers 1.3 to 9.4 Å apart, two up and two down.", "This is the lowest state found from 14 collinear starts. The list's distances and energies, per Fe, are from rougher runs with fewer k-points, on the structure relaxed from parallel spins. With the two compared states relaxed and with the full k-points, this state lies 10.2 meV per Fe below parallel spins. The list leaves out further states, from +148 up."]}}